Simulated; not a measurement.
{"series": "A molecule breaks one of a surface atom's bonds (the etchant: HF; the proton's relay: HF; the surface: amorphous Si₂N₂O with 1.7 NH₂, 3.4 OH and 3.4 NH per nm²; the site: 1; the atom's end groups: F₂; the atom's bonds to the solid: 2; the earlier steps: 1 × HF; the kind of bond: one to the solid)", "what_changes": "the bond", "about": "These values are gathered from the members' own records, and the series may have further members that aren't given here. A pair of members is compared in the methods that have both. The methods disagree on it if two put it in opposite orders, each by more than any stated margin, and it's otherwise too close to tell if one is within that margin. Signs are counted likewise. A percentage is null where the mean size is within the margin. Agreement between methods doesn't show that they're right.", "quantities": [{"quantity": "the barrier from the lowest earlier minimum on the surface to the saddle, in eV"}, {"quantity": "the largest rise on the whole way from the reactants to the products, any desorption included, in eV"}, {"quantity": "the saddle's energy from the gas, in eV"}, {"quantity": "the adsorption energy, in eV", "methods_and_checks": ["Plane-wave PAW DFT on slabs in VASP 6.6.1, with no zero-point terms. A learned potential proposed the structures, r²SCAN+rVV10 converged them, and any other method is a single point on those. Where 17 saddles from the same search were set against experiments, mostly for small molecules on silicon and metals, r²SCAN+rVV10's energy from the gas was off by 0.38 eV on average (70% of their mean size), and too low in 16. Against seven measured activation energies of eliminations from silanes, halodisilanes and germanes in the gas, r²SCAN+rVV10 with zero-point terms was off by 0.18 eV on average (8%), and missed our mark on the changes between like reactions (0.28 eV off, or about 100% of their mean size). On those molecules ωB97M-V (7%) and CCSD(T) (5%) met our marks. The highest step of one atom's removal didn't predict the measured activation energies of eight whole etches of Si and SiO₂, and missed our mark. Three of those, all by halogens or their atoms, had a stage for which no path to a stable product was found, and the other five were off by 0.8 eV on average (about 80%). These checks, and any counts of repeated searches, are from calculations in our DFT code, another code. The quickest 26 of 28 steps that were searched afresh in both codes had the same sort of outcome, though in one a search found only a part of the path. Their r²SCAN+rVV10 barriers and other energies differed by a mean 0.018 eV (under 2%), and by at most 0.05 eV but for two reaction energies (0.13 and 0.28 eV), whose searches probably found different products. The other 2 weren't compared. RPBE has no dispersion term, so can put a state that dispersion binds, as it does a large adsorbed molecule, far too high. The methods' agreement is therefore also counted without it."], "agreement": {"margin": 0.03, "all methods but RPBE": {"on_each_pair's_order": {"agree": 0, "disagree": 0, "too_close_to_tell": 1}}, "all methods": {"on_each_pair's_order": {"agree": 0, "disagree": 0, "too_close_to_tell": 1}}, "HSE06-D3(BJ) against r²SCAN+rVV10": {"on_each_pair's_order": {"agree": 0, "disagree": 0, "too_close_to_tell": 1}, "mean_difference": 0.13, "mean_absolute_difference_as_percent_of_the_mean_size": 7.4}, "rev-vdW-DF2 against r²SCAN+rVV10": {"on_each_pair's_order": {"agree": 0, "disagree": 0, "too_close_to_tell": 1}, "mean_difference": 0.08, "mean_absolute_difference_as_percent_of_the_mean_size": 4.6}, "RPBE against r²SCAN+rVV10": {"on_each_pair's_order": {"agree": 0, "disagree": 0, "too_close_to_tell": 1}, "mean_difference": 0.715, "mean_absolute_difference_as_percent_of_the_mean_size": 40.9}}}, {"quantity": "the reaction energy, in eV", "methods_and_checks": ["Plane-wave PAW DFT on slabs in VASP 6.6.1, with no zero-point terms. A learned potential proposed the structures, r²SCAN+rVV10 converged them, and any other method is a single point on those. Where 17 saddles from the same search were set against experiments, mostly for small molecules on silicon and metals, r²SCAN+rVV10's energy from the gas was off by 0.38 eV on average (70% of their mean size), and too low in 16. Against seven measured activation energies of eliminations from silanes, halodisilanes and germanes in the gas, r²SCAN+rVV10 with zero-point terms was off by 0.18 eV on average (8%), and missed our mark on the changes between like reactions (0.28 eV off, or about 100% of their mean size). On those molecules ωB97M-V (7%) and CCSD(T) (5%) met our marks. The highest step of one atom's removal didn't predict the measured activation energies of eight whole etches of Si and SiO₂, and missed our mark. Three of those, all by halogens or their atoms, had a stage for which no path to a stable product was found, and the other five were off by 0.8 eV on average (about 80%). These checks, and any counts of repeated searches, are from calculations in our DFT code, another code. The quickest 26 of 28 steps that were searched afresh in both codes had the same sort of outcome, though in one a search found only a part of the path. Their r²SCAN+rVV10 barriers and other energies differed by a mean 0.018 eV (under 2%), and by at most 0.05 eV but for two reaction energies (0.13 and 0.28 eV), whose searches probably found different products. The other 2 weren't compared. RPBE has no dispersion term, so can put a state that dispersion binds, as it does a large adsorbed molecule, far too high. The methods' agreement is therefore also counted without it."], "agreement": {"margin": 0.03, "all methods but RPBE": {"on_each_pair's_order": {"agree": 1, "disagree": 0}}, "all methods": {"on_each_pair's_order": {"agree": 1, "disagree": 0}}, "HSE06-D3(BJ) against r²SCAN+rVV10": {"on_each_pair's_order": {"agree": 1, "disagree": 0}, "mean_difference": 0.105, "mean_absolute_difference_as_percent_of_the_mean_size": 16.3}, "rev-vdW-DF2 against r²SCAN+rVV10": {"on_each_pair's_order": {"agree": 1, "disagree": 0}, "mean_difference": 0.04, "mean_absolute_difference_as_percent_of_the_mean_size": 6.2}, "RPBE against r²SCAN+rVV10": {"on_each_pair's_order": {"agree": 1, "disagree": 0}, "mean_difference": 0.25, "mean_absolute_difference_as_percent_of_the_mean_size": 52.7}}}]}